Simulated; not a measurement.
{"series": "Guests making the same hops into vacancies of amorphous Ru₈₀P₂₀, in which only the guest changes", "guest": "K", "host": "amorphous Ru₈₀P₂₀", "what": "One K atom on a site of Ru, hopping into a vacancy of that site's element beside it. A real glass needn't diffuse by vacancies, which can close up, above all when it's warm.", "method": "Plane-wave PAW DFT in our DFT code, in neutral cells at the host's own lattice, with a Gaussian smearing of 0.1 eV and no vibrational terms. r²SCAN relaxed the atoms to about 0.025 eV/Å, and ran climbing-image elastic bands to 0.06, at the one k-point (¼, ¼, ¼) and without the program's default test that a top has only one unstable direction. Its energies are single points with a search for lower electronic states, on a shifted 2×2×2 mesh, with a smooth cutoff centred on 510 eV, and are extrapolated to no smearing. PBEsol and RPBE have the same structures, scaled to the host's volume in that functional, with no relaxation or search of their own, so a very low barrier can come out negative. They start from r²SCAN's state, or for a foreign guest from V to Ni afresh, with a moment on it.", "search": "The learned potential PET-MAD-S 1.6 tried 96 random vacancies, each with up to three of its nearest like atoms. 89 stayed open at both ends of a hop with a barrier, and each took its easiest such hop. r²SCAN ran 12 of them for the host's own atom, and these are among those that it confirmed. So they aren't a fair sample of all its sites, and probably favour that atom over a guest. A guest starts from that atom's band. The potential also relaxed three bowed paths for it, and r²SCAN ran the lowest that went another way, if that was about as low. Other neighbours' hops, and the vacancy's way back round the guest, weren't tried.", "definitions": "The substitution energy is that of exchanging a host atom for the guest, with both elements as reservoirs. It and the binding count from any lower state to which the host relaxed once its atom was put back (host_settled_by_eV). A vacancy's formation energy is against its own element too. The binding is positive where the guest makes the vacancy cheaper to form. The barrier is the path's top over its start. The activation over the host's own atom is the guest's barrier, less that atom's on the same hop and less the binding. An element's reference is its crystal, relaxed in each functional: body-centred cubic K; hexagonal close-packed Ru. A rate is (kT/h) exp(−barrier/kT), with that prefactor assumed, for a guest that is already at the start. It ignores the hop back, and so is no rate of diffusion. Neighbours lie within 0.45 Å of the sum of the two covalent radii. Charges and volumes are Bader's, and are null where the program warned of unstable basins at or beside the guest, and for Be, whose charges proved erratic. Moments are Hirshfeld's, and in a host that is otherwise no magnet a small one on the cell alone may be an artefact. atoms_near lists those within 3.6 Å of the guest, by their x, y and z from it in Å. band is at the one k-point, and gives each image's distance of the guest from its start in Å, and its energy in eV. Of the other bands, an unfinished one was usually stopped as too high, so its top is no saddle, and one to no well ends under 0.05 eV below its top. band's_warnings are the program's own codes. estimated_change_at_a_relaxed_volume_eV comes from the pressures and the bulk modulus, and isn't included in any value.", "lab_check": "This missed its check. In 16 cases in Pd–Cu–Si and Fe–Ni–B glasses, changes between guests in the main method's mean activation over the host's own atom were set against those in measured activation energies of diffusion (as tabulated by Faupel et al., Rev. Mod. Phys., 2003). They were off by a mean of 0.92 eV, or 105% of their measured size, and 20 of the 45 over 0.3 eV had the right sign. No barrier, binding, substitution energy or vacancy's energy was checked by itself.", "known_errors": "Sites differ, and one guest's barriers in one host scatter by a median 60% of their mean. A missed path leaves a barrier too high. Twice as many bowed paths from another seed moved 48 barriers by a mean of 0.000 eV (0.0% of their mean size). Going from the one k-point to the mesh moved 1309 barriers of voids and vacancies by a mean of 0.05 eV (5% of their mean size), and a 3×3×3 mesh then moved 16 voids' barriers by a mean of 0.02 eV (1% of their mean size). VASP's r²SCAN, on the same structures, differed from 23 barriers by a mean of 0.005 eV (0.5% of their mean size). The test of a top's order left 13 voids' barriers unchanged, 12 of them in metallic glasses. Three more, in trial cells of nitrides, gave no comparison, as the repeat found a lower start. No larger cell was tried.", "the_host": {"cells": "3 periodic cells with no surface, chosen from four or five for a low energy and no strong Bragg peak, though so small a cell can be partly ordered or demixed. Learned potentials quenched them from the melt (NEP89, under 1 GPa, at about 2 and 40 K/ps). The learned PET-MAD-S 1.6 annealed each briefly and kept whichever of 500 or more local disturbances, swaps of unlike atoms among them, lowered it, and r²SCAN relaxed it to about zero stress. Such a glass can still settle further, and a deposited film can be more porous, less pure or crystalline.", "atoms_in_a_cell": {"P": 20, "Ru": 80}, "in_r²SCAN_without_spin": {"density_g_cm3": 10.66, "one_cell's_rough_bulk_modulus_GPa": 290, "states_at_the_Fermi_level_per_eV_and_atom": 0.82, "mean_Bader_charges_e": {"P": -0.18, "Ru": 0.04}}}, "over_the_hops": {"on_Ru_sites": {"substitution_energy_eV": {"count": 4, "mean": {"r²SCAN": 4.06, "PBEsol": 4.23, "RPBE": 4.31}, "r²SCAN's_range": [3.23, 4.67], "r²SCAN's_standard_error": 0.34, "methods'_agreement_beyond_0.05_eV": {"on_each_member's_sign": {"agree": 4, "disagree": 0}, "on_each_pair's_order": {"agree": 6, "disagree": 0}}}, "binding_to_the_vacancy_eV": {"count": 1, "mean": {"r²SCAN": 1.11, "PBEsol": 1.17, "RPBE": 1.1}, "methods'_agreement_beyond_0.05_eV": {"on_each_member's_sign": {"agree": 1, "disagree": 0}}}, "barrier_eV": null, "activation_over_the_host's_own_atom_eV": null}}, "hops": [{"hop": 1, "cell": 1, "between_sites_of": "Ru", "no_barrier": "From both sites the guest relaxed to within 1 Å of one place, so it makes no hop between them.", "no_binding": "The guest's places with and without the vacancy are 1.7 Å apart, so the difference between two sites might count as binding.", "doubts": ["At the start, the guest lies over 1 Å from its place in the hop of the host's own atom."], "substitution_energy_eV": {"r²SCAN": 4.54, "PBEsol": 4.67, "RPBE": 4.75}, "barrier_of_the_host's_own_atom_eV": {"PBEsol": 1.78, "RPBE": 1.57}, "vacancy's_formation_energy_with_no_guest_eV": {"r²SCAN": 1.56, "PBEsol": 1.79, "RPBE": 1.5}, "in_r²SCAN": {"with_no_vacancy": {"distance_from_the_site_Å": 0.2, "neighbours": {"P": {"count": 2, "shortest_Å": 2.71, "mean_Å": 3.07}, "Ru": {"count": 14, "shortest_Å": 2.72, "mean_Å": 3.08}}, "charge_e": 0.53, "volume_Å³": 12.3, "moment_μB": 0.0}, "at_the_start": {"neighbours": {"P": {"count": 3, "shortest_Å": 2.95, "mean_Å": 3.06}, "Ru": {"count": 14, "shortest_Å": 2.67, "mean_Å": 3.23}}, "charge_e": 0.59, "volume_Å³": 13.6, "moment_μB": 0.0}}}, {"hop": 2, "cell": 1, "between_sites_of": "Ru", "no_barrier": "From both sites the guest relaxed to within 1 Å of one place, so it makes no hop between them.", "no_binding": "The guest's places with and without the vacancy are 1.0 Å apart, so the difference between two sites might count as binding.", "doubts": ["At the start, the guest lies over 1 Å from its place in the hop of the host's own atom."], "substitution_energy_eV": {"r²SCAN": 3.77, "PBEsol": 4.01, "RPBE": 4.05}, "barrier_of_the_host's_own_atom_eV": {"r²SCAN": 0.57, "PBEsol": 0.5, "RPBE": 0.5}, "vacancy's_formation_energy_with_no_guest_eV": {"r²SCAN": 1.53, "PBEsol": 1.74, "RPBE": 1.46}, "in_r²SCAN": {"with_no_vacancy": {"distance_from_the_site_Å": 0.3, "neighbours": {"P": {"count": 3, "shortest_Å": 3.03, "mean_Å": 3.32}, "Ru": {"count": 14, "shortest_Å": 2.7, "mean_Å": 3.09}}, "charge_e": 0.56, "volume_Å³": 12.9, "moment_μB": 0.0}, "at_the_start": {"neighbours": {"P": {"count": 2, "shortest_Å": 2.76, "mean_Å": 3.0}, "Ru": {"count": 15, "shortest_Å": 2.74, "mean_Å": 3.29}}, "charge_e": 0.62, "volume_Å³": 14.2, "moment_μB": 0.0, "atoms_near": "Ru 0.67 0.62 2.58; P 0.52 -0.14 -2.70; Ru -0.86 1.74 -1.99; Ru -0.28 -1.93 2.08; Ru -1.59 -2.50 -0.42; Ru 0.89 2.91 0.00; Ru 0.65 -2.35 -2.02; P 0.54 -3.19 0.28; Ru -1.28 2.34 1.96; Ru 2.62 -1.02 1.79; Ru -2.87 1.77 0.01; Ru 1.93 1.71 -2.19; Ru -2.00 -0.14 2.74; P -1.66 -1.81 -2.60"}}}, {"hop": 3, "cell": 2, "between_sites_of": "Ru", "no_barrier": "From both sites the guest relaxed to within 1 Å of one place, so it makes no hop between them.", "substitution_energy_eV": {"r²SCAN": 3.23, "PBEsol": 3.43, "RPBE": 3.53}, "binding_to_the_vacancy_eV": {"r²SCAN": 1.11, "PBEsol": 1.17, "RPBE": 1.1}, "barrier_of_the_host's_own_atom_eV": {"r²SCAN": 0.67, "PBEsol": 0.65, "RPBE": 0.62}, "vacancy's_formation_energy_with_no_guest_eV": {"r²SCAN": 1.16, "PBEsol": 1.36, "RPBE": 1.12}, "in_r²SCAN": {"with_no_vacancy": {"distance_from_the_site_Å": 0.2, "neighbours": {"P": {"count": 3, "shortest_Å": 2.71, "mean_Å": 3.02}, "Ru": {"count": 13, "shortest_Å": 2.73, "mean_Å": 3.02}}, "charge_e": 0.57, "volume_Å³": 12.6, "moment_μB": 0.0}, "at_the_start": {"neighbours": {"P": {"count": 3, "shortest_Å": 2.84, "mean_Å": 3.1}, "Ru": {"count": 14, "shortest_Å": 2.69, "mean_Å": 3.24}}, "charge_e": 0.62, "volume_Å³": 14.1, "moment_μB": 0.0}}}, {"hop": 4, "cell": 3, "between_sites_of": "Ru", "no_barrier": "From both sites the guest relaxed to within 1 Å of one place, so it makes no hop between them.", "no_binding": "The guest's places with and without the vacancy are 2.1 Å apart, so the difference between two sites would count as binding.", "doubts": ["At the start, the guest lies over 1 Å from its place in the hop of the host's own atom."], "substitution_energy_eV": {"r²SCAN": 4.67, "PBEsol": 4.82, "RPBE": 4.89}, "barrier_of_the_host's_own_atom_eV": {"r²SCAN": 1.0, "PBEsol": 0.92, "RPBE": 0.97}, "vacancy's_formation_energy_with_no_guest_eV": {"r²SCAN": 1.51, "PBEsol": 1.84, "RPBE": 1.46}, "in_r²SCAN": {"with_no_vacancy": {"distance_from_the_site_Å": 0.2, "neighbours": {"P": {"count": 3, "shortest_Å": 2.76, "mean_Å": 3.07}, "Ru": {"count": 14, "shortest_Å": 2.7, "mean_Å": 3.06}}, "charge_e": 0.55, "volume_Å³": 12.4, "moment_μB": 0.0}, "at_the_start": {"neighbours": {"P": {"count": 3, "shortest_Å": 2.96, "mean_Å": 2.99}, "Ru": {"count": 13, "shortest_Å": 2.59, "mean_Å": 3.17}}, "charge_e": 0.59, "volume_Å³": 13.5, "moment_μB": 0.0, "atoms_near": "Ru 0.10 0.71 -2.49; Ru 1.40 -1.61 1.73; Ru 0.12 0.96 2.57; Ru -2.13 1.81 0.87; P -1.90 1.76 -1.43; P 2.29 0.59 1.82; P 0.47 -1.59 -2.53; Ru -1.37 -2.57 0.95; Ru -1.53 -2.07 -1.72; Ru -0.20 3.11 -0.58; Ru 2.48 -1.03 -1.72; Ru 0.86 -3.10 -0.55; Ru -2.42 -0.28 2.37; Ru -3.36 -0.69 -0.46"}}}], "run_times": ["r²SCAN relaxations and elastic bands in our DFT code, for a hop into a vacancy, 4 runs (99 atoms): 25 to 40 s each on one H200.", "searches for lower electronic states, and single points in r²SCAN, PBEsol and RPBE, in our DFT code, 6 runs (99 to 100 atoms): 35 to 132 s each on one H200.", "a search for paths on the learned potential PET-MAD-S 1.6, 4 runs (99 atoms): 60 to 148 s each on 4 vCPUs (AMD EPYC, Intel Xeon).", "r²SCAN relaxations and elastic bands in our DFT code, for a hop into a vacancy, 4 runs (99 atoms): 16 to 24 s each on one H100.", "searches for lower electronic states, and single points in r²SCAN, PBEsol and RPBE, in our DFT code, 9 runs (99 to 100 atoms): 33 to 47 s each on one H100.", "r²SCAN relaxations in our DFT code, of a guest on the host's site, 4 runs (100 atoms): 188 to 251 s each on 8 vCPUs (AMD EPYC 9755).", "r²SCAN relaxation of an element's crystal in our DFT code, 2 runs (1 to 2 atoms): 8 to 12 s each on 8 vCPUs (AMD EPYC).", "PBEsol relaxation of an element's crystal in our DFT code, 2 runs (1 to 2 atoms): 7 to 9 s each on 8 vCPUs (AMD EPYC).", "RPBE relaxation of an element's crystal in our DFT code, 2 runs (1 to 2 atoms): 8 s each on 8 vCPUs (AMD EPYC)."]}